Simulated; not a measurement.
{"formula": "Au2GeTe3", "space_group": "Cmc2_1", "property": "plasma frequency and Fermi velocity", "method": {"name": "r²SCAN+rVV10", "program": "The DFT code and BoltzTraP2 26.3.1", "known_error": "In our tests on 28 metals, its plasma frequencies missed the measured ones by 13% in the median and were mostly too high, most of all in the magnets Fe and FeSn, at 1.7 and 2.6 times the measured."}, "notes": ["BoltzTraP2 interpolated the bands from 4921 irreducible k-points. The sums over the Fermi surface are at 300 K, without spin–orbit coupling. The plasma frequency is Drude's, unscreened. All electrons are taken to have one mean free path λ, which isn't calculated. Correlations that make electrons heavier are left out."], "caution": "Some of these results are doubtful; see the notes after them.", "structure": {"cell": {"a": 13.098, "b": 7.562, "c": 7.243}, "sites": [["Au", "8b", 0.164, 0.1666, 0], ["Ge", "4a", 0, 0.3368, 0.4723], ["Te", "4a", 0, 0.3308, 0.8472], ["Te", "8b", 0.1647, 0.1718, 0.3714]], "relaxed_in": "r²SCAN+rVV10", "starting_structure": "a calculated one from the Alexandria database"}, "values": {"plasma_frequency_eV": 0.32, "rms_fermi_velocity_1e5_m_per_s": 2.14, "resistivity_times_mean_free_path_1e-16_ohm_m2": null, "lowest_plasma_frequency_eV": 0.25, "highest_plasma_frequency_eV": 0.42, "resistivity_times_mean_free_path_along_best_axis_1e-16_ohm_m2": 692, "resistivity_times_mean_free_path_along_worst_axis_1e-16_ohm_m2": null}, "ground_state": {"method": "r²SCAN+rVV10", "program": "dft", "energy_above_hull_meV_per_atom": 114, "magnetic_order": "none"}, "notes_on_the_results": {"notes": ["The plasma frequency is 0.42 eV along c, 0.26 along a and 0.25 along b, with a root mean square of 0.32. On their own k-mesh, these sums have 0.026 states per eV and atom at the Fermi level.", "The resistivity times λ is 692 × 10⁻¹⁶ Ω m² along c, 1400 along a and 1700 along b, with a harmonic mean of 1100. A product of over 999 isn't given as a value, since it is only rough, and the k-mesh's noise can make it far too low.", "In this method it has few carriers, whose number rests on a slight overlap of the bands, so these figures are only rough.", "The remaining notes are on the crystal's structure and ground state.", "Another structure of this formula, one built by analogy with a form of Cu₂GeTe₃, in space group Imm2, lies 16 meV per atom below the crystal.", "The ground state's bands, in r²SCAN+rVV10, touch or overlap only slightly, and that functional can close a real gap.", "Spin–orbit coupling takes the ground state's density of states at the Fermi level from 0.04 to 0.09 per eV per atom."]}, "run_times": {"this_property": ["r²SCAN+rVV10 single point with band energies, 15 runs (12 atoms, 128 k-points): from 12 s (bands at 45 k-points) to 3.5 min (bands at 320 k-points) on 16 vCPUs, summing to 23 min.", "BoltzTraP2, band interpolation and Boltzmann transport, 5 runs (12 atoms, 4 bands): from 2 s (45 irreducible k-points) to 14 s (1,760 irreducible k-points) on 4 vCPUs (AMD EPYC), summing to 24 s.", "BoltzTraP2, band interpolation and Boltzmann transport (12 atoms, 4 bands, 4,921 irreducible k-points): 82 s on 32 vCPUs (AMD EPYC).", "Together these used 6.9 vCPU-hours."]}}